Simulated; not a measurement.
{"formula": "Ba4Se3Br", "space_group": "I4/mmm", "property": "Bader charges", "method": {"name": "r²SCAN+rVV10, with Bader's analysis of the density", "program": "our DFT code", "known_error": "In our tests on over 100 crystals, our DFT code's and VASP's mean charges of an element differed by 0.01 e in the median, and by about 0.3 e at most, in perchlorates, where our DFT code's match a calculation with all the electrons."}, "notes": ["A Bader charge is not an oxidation state: in a salt it's usually smaller, and in an alloy it also counts how the atoms share the space.", "Our own script averages the atoms' charges, and gives any maximum of the density on a bond between two like atoms of a non-metal or metalloid to those atoms.", "Electrons between the atoms, as in an electride, count as an atom's unless the density has a maximum there."], "structure": {"cell": {"a": 6.577, "c": 13.164}, "sites": [["Ba", "4c", 0, 0.5, 0], ["Ba", "4e", 0, 0, 0.2427], ["Se", "2a", 0, 0, 0], ["Se", "4d", 0, 0.5, 0.25], ["Br", "2b", 0, 0, 0.5]], "relaxed_in": "r²SCAN+rVV10", "starting_structure": "a calculated one from the Alexandria database"}, "values": {"mean_charges_e": {"Ba": 1.36, "Se": -1.51, "Br": -0.9}, "mean_basin_volumes_Å3": {"Ba": 29.1, "Se": 43.2, "Br": 38.5}}, "ground_state": {"method": "r²SCAN+rVV10", "program": "our DFT code", "energy_above_hull_meV_per_atom": 6, "magnetic_order": "none"}, "run_times": {"this_property": ["Our DFT code, r²SCAN+rVV10 single point with Bader charges (8 atoms, 392 k-points): 43 s on 4 vCPUs (Intel Xeon)."]}}